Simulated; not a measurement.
{"formula": "Ba5Pt2In", "space_group": "I4/mcm", "property": "magnetic moments under pressure", "method": {"name": "r²SCAN, from cells of slightly less and more volume with the shape and atoms relaxed, at 0 K", "program": "dft", "known_error": "In our tests of r²SCAN on three strongly magnetic metals, the net moment's fall with pressure was within 12% of the measured one in two of them, but three times too small in YFe₂, and in 29 crystals whose d ln m/d ln V was 1 or more, another meta-GGA found no magnetic order in half, and typically differed by a factor of two in the rest."}, "notes": ["The values leave out spin–orbit coupling."], "caution": "The crystal's structure or ground state is in some doubt; see the notes after the results.", "structure": {"cell": {"a": 8.632, "c": 16.147}, "sites": [["Ba", "4c", 0, 0, 0], ["Ba", "16l", 0.1714, 0.6714, 0.1326], ["Pt", "8h", 0.3794, 0.8794, 0], ["In", "4a", 0, 0, 0.25]], "relaxed_in": "r²SCAN", "starting_structure": "a guess, made by putting other elements into another crystal's structure, and relaxing or resizing it with learned potentials"}, "values": {"log_moment_slope_with_log_volume": 0.79, "hydrostatic_bulk_modulus_GPa": 26.7}, "ground_state": {"method": "r²SCAN", "program": "dft", "energy_above_hull_meV_per_atom": 17, "magnetic_order": "ferromagnetic"}, "notes_on_the_results": {"notes": ["With 2% less and more volume (steps of 0.02 in ln V), and the shape and atoms relaxed, in the same magnetic order, the pressure changes by +0.55 and −0.51 GPa, which is a bulk modulus of 26.7 GPa. Each 1% of volume changes a by 0.30% and c by 0.40%.", "The integral of the spin density's size, which is 0.05 μB per atom, changes by −1.85% when squeezed and by +1.31% when stretched, so d ln m/d ln V is 0.79. The net moment changes by +0.006 and −0.008 μB per formula unit.", "The remaining notes are on the crystal's structure and ground state.", "DFT often gives a metal weak moments that the real one lacks, so this one's may not be real."]}, "run_times": {"this_property": ["r²SCAN relaxation in a fixed cell, 5 runs (16 atoms, 147 k-points, spin-polarised): from 42 s (1 step) to 2.2 min (3 steps) on 16 vCPUs (Intel Xeon), summing to 6.0 min."]}}